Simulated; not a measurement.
{"formula": "RbNp2F8", "space_group": "C2/m", "property": "relaxed structure and formation energy", "method": {"name": "r²SCAN", "program": "dft", "known_error": "On compounds of Pa to Cm in our tests, with or without rVV10, it missed over 50 measured formation enthalpies by 0.07 to 0.08 eV per atom and 147 volumes by 2.2% on average."}, "notes": ["A learned potential took the relaxation's first steps, and DFT finished it. No distortion of lower symmetry was looked for, except any that an order of spins or orbitals brings, so the crystal may be unstable against one.", "The values with spin–orbit coupling rest on a further run, with no atom moved and the spins started along c. All the others leave it out. With Pa to Cm we haven't tested the coupling's effect on the formation energy against measurement, and it can differ much between functionals and between programs.", "The hull is built from a list of measured and predicted phases of these elements, in the same method. Most of those were relaxed by a learned potential and then loosely by DFT, which in a few left the potential's cell as it was.", "In our tests the cohesive energies of Th to Cm missed by up to 1 eV per atom.", "The states at the Fermi level are averaged over about 0.1 eV.", "A label such as F1 counts that element's sites, in the structure's order.", "The formation energy is relative to bcc Rb, α-Np and F₂ molecules.", "Our list of phases has no other structure of this formula, so none was compared.", "A partly filled 5f shell has several states in r²SCAN, and a calculation can end in one that is up to 0.1 eV per atom above the lowest, with another gap and another ranking of the magnetic orders.", "The moments on neptunium are the spins alone, without the orbital moment, which opposes the spin and is usually as large or larger. The real moments on neptunium, and their order, may be quite different, or they may vanish.", "Neptunium has no stable isotope, so this crystal is radioactive.", "r²SCAN can give a metal moments that are too large, or that the real one lacks, and can choose the wrong order."], "caution": "Some of these results are doubtful; see the notes after them.", "values": {"formation_energy_eV_per_atom": -3.946, "energy_above_hull_meV_per_atom": 0, "cohesive_energy_eV_per_atom": 5.45, "band_gap_eV": 0.0, "states_at_fermi_level_per_eV_per_atom": 0.77, "unenhanced_sommerfeld_coefficient_mJ_per_K2_per_mol_of_atoms": 1.82, "density_g_per_cm3": 6.8, "volume_Å3_per_atom": 15.79, "magnetic_order": "ferromagnetic", "kind_of_order_is_decided_in_this_method": false, "net_moment_μB_per_formula_unit": 7.0, "formation_energy_with_spin_orbit_eV_per_atom": -3.925, "band_gap_with_spin_orbit_eV": 0.0, "states_at_fermi_level_with_spin_orbit_per_eV_per_atom": 0.8, "dimensions_of_bonding": 3, "is_polar": false, "nearest_neighbours_Å": {"Np–F": 2.32, "Rb–F": 2.89}, "neighbours": {"Rb": "12 F at 2.89 to 3.13 Å [RbF₁₂ cuboctahedron]", "Np": "8 F (4 at 2.32, 2 at 2.33 and 2 at 2.38 Å)", "F1": "2 Np at 2.32 Å (147° apart) and 1 Rb at 2.90 Å", "F2": "2 Np at 2.33 Å (113° apart) and 1 Rb at 2.89 Å", "F3": "2 Np at 2.32 and 2.38 Å (114° apart) and 2 Rb at 3.00 and 3.13 Å"}, "shortest_distances_of_other_pairs_Å": {"Np–Np": 3.88}, "lowest_mixture_of_other_formulas": [{"formula": "NpF3", "space_group": "P6_3cm", "share_of_atoms": 0.364, "formation_energy_eV_per_atom": -4.219, "structure_is_by_analogy": true}, {"formula": "Rb2NpF6", "space_group": "Cmcm", "share_of_atoms": 0.327, "formation_energy_eV_per_atom": -3.629, "structure_is_by_analogy": true}, {"formula": "RbNp3F13", "space_group": "Pmc2_1", "share_of_atoms": 0.309, "formation_energy_eV_per_atom": -3.928, "structure_is_by_analogy": true}], "energy_above_that_mixture_meV_per_atom": -9}, "structure": {"cell": {"a": 7.183, "b": 11.009, "c": 4.452, "beta": 99.36}, "sites": [["Rb", "2a", 0, 0, 0], ["Np", "4h", 0, 0.3237, 0.5], ["F", "4g", 0, 0.2636, 0], ["F", "4i", 0.3991, 0, 0.2339], ["F", "8j", 0.1908, 0.1461, 0.5701]], "relaxed_in": "r²SCAN", "before_relaxation": {"source": "a calculated one from the Alexandria database", "space_group": "C2/m", "cell": {"a": 7.23, "b": 11.167, "c": 4.507, "beta": 98.43}, "sites": [["Rb", "2a", 0, 0, 0], ["Np", "4h", 0, 0.3245, 0.5], ["F", "4g", 0, 0.2734, 0], ["F", "4i", 0.4007, 0, 0.2415], ["F", "8j", 0.189, 0.1481, 0.5645]]}}, "notes_on_the_results": {"notes": ["Through its 8 F, Np shares edges with 3 Np, and corners with 2 Np. That count leaves out Rb.", "The relaxed crystal is itself among the listed phases, one from Alexandria.", "The magnetic order is undecided, since the lowest states are too close to rank with confidence.", "A distortion to a lower symmetry strains the crystal by up to 0.8% and shifts atoms by up to 0.06 Å, which is averaged out in the structure that is given. Before that averaging, Np has 8 F at 2.30 to 2.39 Å.", "Any gap is under 0.05 eV. Its Fermi level lies less than 0.1 eV above a gap of about 0.5 eV, with 1 electron between them for every 11 atoms, and about 0.1 eV below a gap of about 1.1 eV, with 1 hole between them for every 11 atoms. r²SCAN puts the filled 5f levels of neptunium too high and the empty ones too low, which can close a gap, and then makes its magnetic order unreliable. Such salts are usually insulators, so the real crystal may well have a gap."]}, "run_times": {"relaxation_and_ground_state": ["The learned potential PET-OMat, first guess at the structure, which DFT may not use (11 atoms): 9 s on 4 vCPUs (Intel Xeon).", "r²SCAN single point, 5 runs (11 atoms, spin-polarised): from 73 s (60 k-points) to 3.8 min (128 k-points, light settings) on 4 vCPUs (Intel Xeon), summing to 12 min.", "r²SCAN single point, 16 runs (spin-polarised): from 21 s (22 atoms, 60 k-points, light settings) to 7.8 min (11 atoms, 560 k-points) on 16 vCPUs, summing to 33 min.", "r²SCAN single point, 2 runs (22 atoms, 320 k-points, spin-polarised): 9.3 to 12 min each on 32 vCPUs (Intel Xeon).", "r²SCAN relaxation, 3 runs (spin-polarised): from 5.3 min (11 atoms, 224 k-points, 12 steps) to 11 min (22 atoms, 135 k-points, 11 steps) on 16 vCPUs, summing to 22 min.", "r²SCAN single point with band energies, 3 runs (11 atoms, 560 k-points, spin-polarised): from 8.1 min (bands at 348 k-points) to 11 min (bands at 349 k-points) on 16 vCPUs (Intel Xeon), summing to 27 min.", "r²SCAN single point with density of states (11 atoms, 120 k-points, 960-point k-mesh for the density of states, spin-polarised): 1.7 min on 16 vCPUs (AMD EPYC).", "r²SCAN+SOC single point with density of states (11 atoms, 120 k-points, 960-point k-mesh for the density of states): 18 min on 16 vCPUs (Intel Xeon).", "Together these used 39 vCPU-hours."]}}